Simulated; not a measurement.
{"formula": "MoF5", "space_group": "C2/m", "property": "relaxed structure and ground state", "method": {"name": "BEEF-vdW", "program": "VASP 6.6.1", "in_general": "The crystal is relaxed with density functional theory in VASP, a plane-wave PAW code, using BEEF-vdW, a nonlocal van der Waals functional that was trained on molecules, solids and surfaces, with spin. DFT starts from a learned potential's guess (PET-MAD or PET-OMat) where that lies near the starting structure, and from the starting structure too where the guess goes far. A few collinear magnetic orders are tried wherever a moment survives, and the relaxation keeps the starting symmetry unless such an order lowers it. All this is at 0 K, for perfectly ordered crystals, without zero-point energy, spin–orbit coupling or a Hubbard U. VASP gives the energies, forces and stresses, and our own optimiser moves the atoms and the cell, with the stress corrected for the finite cutoff."}, "values": {"volume_Å3_per_atom": 15.92, "density_g_per_cm3": 3.32, "formation_energy_eV_per_atom": -2.567, "band_gap_eV": 0.46, "least_direct_gap_eV": 0.46, "magnetic_order": "ferrimagnetic", "net_spin_moment_μB_per_formula_unit": 0.0, "largest_atomic_spin_moment_μB": 0.47}, "structure": {"cell": {"a": 9.836, "b": 14.536, "c": 5.355, "beta": 93.73}, "sites": [["Mo", "4g", 0, 0.2032, 0], ["Mo", "4i", 0.258, 0, 0.7448], ["F", "4i", 0.139, 0, 0.4672], ["F", "4i", 0.3286, 0, 0.0705], ["F", "8j", 0.0994, 0.1848, 0.2974], ["F", "8j", 0.1137, 0.2917, 0.8753], ["F", "8j", 0.1271, 0.1012, 0.8698], ["F", "8j", 0.1298, 0.408, 0.3656]], "relaxed_in": "BEEF-vdW", "starting_structure": "a calculated one from the Materials Project", "before_relaxation": {"space_group": "C2/m", "cell": {"a": 9.505, "b": 14.109, "c": 5.052, "beta": 96.62}, "sites": [["Mo", "4g", 0, 0.2069, 0], ["Mo", "4i", 0.2596, 0, 0.7422], ["F", "4i", 0.1328, 0, 0.4434], ["F", "4i", 0.3372, 0, 0.0886], ["F", "8j", 0.1055, 0.1878, 0.3192], ["F", "8j", 0.1186, 0.2966, 0.8807], ["F", "8j", 0.1272, 0.1024, 0.8696], ["F", "8j", 0.1272, 0.4053, 0.3667]]}}, "notes_on_the_results": {"notes": ["Relaxed MoF₅: space group C2/m, 24 atoms in the primitive cell, 15.92 Å³ per atom, 3.32 g/cm³", "Neighbours: Mo1 and Mo2 have 6 F (4 at 1.83 to 1.86 and 2 at 2.09 Å) [MoF₆ octahedron, uneven bonds, angles 83 to 97°]. F1, F2, F3, F4 and F6 have 1 Mo at 1.83 to 1.86 Å. F5 has 2 Mo at 2.09 Å (179° apart).", "The strongest bonds, judged by their lengths, form separate Mo₄F₂₀ groups, and the shortest contact between those is F–F at 2.78 Å.", "Formation energy: −2.567 eV per atom, from bcc Mo (space group Im-3m) and F₂ molecules.", "Magnetism: ferrimagnetic, with no net moment. Its opposed Mo moments are equal, as in an antiferromagnet, and it counts as ferrimagnetic only because no symmetry relates their sites. Spins are opposed in all of the Mo1–Mo2 pairs at 4.18 Å and in all at 5.07 Å. The pairs that F bridges at over 140° are Mo–F–Mo at 4.18 Å (179°), all opposed. The moments within atomic spheres, whose radii are about 0.4 of each atom's shortest bond and so grow with it, are Mo1 0.47, Mo2 −0.47, F4 0.06, F6 −0.06 μB.", "No state is clearly lower than this one, of those found from 18 collinear starts. On the structure relaxed from parallel spins, rougher runs with fewer k-points give the states these energies in meV per Mo, by the share of pairs that are opposed: all of Mo1–Mo2 at 4.20 Å, none at 5.07 Å and all of Mo1–Mo1 at 5.34 Å, −34; all of Mo1–Mo2 at 4.20 Å, all at 5.07 Å and all of Mo1–Mo1 at 5.34 Å, −29; all of Mo1–Mo2 at 4.20 Å, half at 5.07 Å and all of Mo1–Mo1 at 5.34 Å, −29; this order (all of Mo1–Mo2 at 4.20 Å, all at 5.07 Å and none of Mo1–Mo1 at 5.34 Å), −29; parallel, 0. With each relaxed and with the full k-points, this state lies 30 meV per Mo below parallel spins. The list leaves out further states, from −28 up.", "Band gap (BEEF-vdW): 0.46 eV, direct, at the zone-boundary point k = (0.5, 0.5, −0.5). Both edges belong to the spin of the negative moments. The valence bands are as high at Γ, to within 0.01 eV. Here k is in the reciprocal axes of the conventional cell."]}, "run_times": {"this_calculation": ["VASP, BEEF-vdW single point, 24 runs: from 66 s (24 atoms, 24 k-points, light settings) to 13 min (48 atoms, 24 k-points, spin-polarised, light settings) on 32 vCPUs, summing to 2.0 h.", "The learned potential PET-OMat, finite-difference Hessian to precondition DFT's relaxation, 11 runs: from 10 s (24 atoms) to 17 s (48 atoms) on 4 vCPUs, summing to 2.4 min.", "VASP, BEEF-vdW relaxation, 11 runs (spin-polarised): from 9.9 min (24 atoms, 30 k-points, 3 steps) to 70 min (48 atoms, 32 k-points, 3 steps) on 32 vCPUs, summing to 5.4 h.", "VASP, BEEF-vdW single point with band energies (24 atoms, 64 k-points, bands at 179 k-points, spin-polarised): 23 min on 32 vCPUs (AMD EPYC).", "Together these used 249 vCPU-hours."]}}